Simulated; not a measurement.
{"formula": "Ta5WRu4", "space_group": "P4/mmm", "property": "magnetic ground state among collinear orders", "method": {"name": "r²SCAN", "program": "dft", "known_error": "On metals with no moment on V to Ni or in an f shell in our tests, it told rightly whether a magnet has a net moment or is an antiferromagnet in 4 of 7, gave moments to 7 of 18 that have no magnetic order, and made weak magnets' moments several times too large. Its competing phases and elements may have used any of our builds. Put on one zero, their energies agreed within 0.13 meV per atom in nine of ten, but about one magnetic run in fifty ended in another state."}, "notes": ["The moments are spins alone, and a site's is that within a sphere whose radius is about 0.4 of its atom's shortest bond.", "A label such as Ta1 counts that element's sites, in the structure's order.", "The values with spin–orbit coupling rest on a further run, with no atom moved and the spins started along c. All the others leave it out.", "The polarisation is averaged over about 0.1 eV.", "The magnetic orders were compared without spin–orbit coupling, which is strong on Ru, and can change which is lowest."], "caution": "Some of these results are doubtful; see the notes after them.", "values": {"magnetic_order": "ferromagnetic", "kind_of_order_is_decided_in_this_method": false, "net_moment_μB_per_formula_unit": 1.37, "magnetisation_T": 0.1, "site_moments_μB": {"Ta1": 0.04, "Ru1": 0.45, "Ru2": 0.23}, "spin_polarisation_at_fermi_level_percent": 48, "with_spin_orbit": {"sizes_of_spin_moments_μB": {"Ru": {"from": 0.19, "to": 0.44}}, "net_spin_moment_μB_per_formula_unit": 1.32}, "without_it_on_the_same_k_points": {"sizes_of_spin_moments_μB": {"Ru": {"from": 0.19, "to": 0.45}}, "net_spin_moment_μB_per_formula_unit": 1.33}, "list_of_orders": [{"order": "parallel spins", "energy_meV_per_magnetic_atom": 0}, {"order": "spins opposed in none of the Ru1–Ru1 pairs at 3.11 Å, none at 3.19 Å, none of the Ru1–Ru2 pairs at 6.18 Å and all of the Ru2–Ru2 pairs at 6.44 Å", "energy_meV_per_magnetic_atom": 0.9}, {"order": "spins opposed in all of the Ru1–Ru1 pairs at 3.11 Å and none at 3.19 Å (0.5 μB on only half of the Ru)", "energy_meV_per_magnetic_atom": 4.6}]}, "structure": {"cell": {"a": 3.194, "c": 15.653}, "sites": [["Ta", "1a", 0, 0, 0], ["Ta", "2g", 0, 0, 0.1978], ["Ta", "2g", 0, 0, 0.4], ["W", "1d", 0.5, 0.5, 0.5], ["Ru", "2h", 0.5, 0.5, 0.0991], ["Ru", "2h", 0.5, 0.5, 0.2946]], "relaxed_in": "r²SCAN", "starting_structure": "a calculated one from the Alexandria database"}, "ground_state": {"method": "r²SCAN", "program": "dft", "energy_above_hull_meV_per_atom": 56}, "notes_on_the_results": {"notes": ["By their coarse meshes of k-points, the list's energies can be several meV off.", "The magnetic order is undecided, since the lowest states are too close to rank with confidence. One of them has opposed spins and no net moment, and the values are for another. DFT often gives a metal weak moments that the real one lacks, so this one's may not be real.", "This is the lowest state found from 28 collinear starts. The list's distances and energies, per Ru, are from rougher runs with fewer k-points, on the structure relaxed from parallel spins. With the two compared states relaxed and with the full k-points, the best other state lies 0.8 meV per Ru higher. The list leaves out further states, from +4.9 up."]}}